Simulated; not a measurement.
{"formula": "Cu2P2O7", "space_group": "C2/c", "property": "magnetic ordering temperature, exchange couplings and magnons", "method": {"name": "r²SCAN fit to collinear orders' energies, with a classical Monte Carlo", "program": "The DFT code and UppASD 6.0.2", "known_error": "Our tests had too few crystals with such spins to give its error."}, "notes": ["These values belong to the calculated collinear order, which may well not be the real one, and another order would have others.", "The couplings are from the energies of collinear orders, with the relaxed crystal held. 25 runs were made, in cells of up to 44 atoms. The k-meshes have 24 to 45 points.", "This fit gave KCuF₃ five times its measured temperature, so with spins on Cu its temperatures may be far too high.", "The Curie–Weiss temperature is much rougher than an ordering temperature, and can have the wrong sign where couplings compete.", "A coupling's neighbours are the number of such pairs that an atom of its first site has, on average.", "With the same couplings, quantum spins S would have mean-field and Curie–Weiss temperatures (S + 1)/S times as large as these classical ones.", "The remaining notes are on the crystal's structure and ground state.", "r²SCAN can choose the wrong magnetic order, or give one to a crystal that really has none."], "caution": "Some of these results are doubtful; see the notes after them.", "values": {"neel_temperature_K": null, "mean_field_temperature_K": null, "curie_weiss_temperature_K": -79, "model_keeps_the_order": null, "magnon_bandwidth_meV": null, "mean_spins_with_what_they_induce_μB": {"Cu": 1.0}, "chief_couplings": [{"pair": "Cu–Cu", "distance_Å": 3.06, "neighbours": 1, "spins": "opposed", "J_meV": -7.55}, {"pair": "Cu–Cu", "distance_Å": 3.29, "neighbours": 1, "spins": "parallel", "J_meV": 0.47}, {"pair": "Cu–Cu", "distance_Å": 4.82, "neighbours": 2, "spins": "parallel", "J_meV": 0.47}, {"pair": "Cu–Cu", "distance_Å": 5.1, "neighbours": 1, "spins": "opposed", "J_meV": -4.59}, {"pair": "Cu–Cu", "distance_Å": 6.21, "neighbours": 2, "spins": "opposed", "J_meV": -2.46}, {"pair": "Cu–Cu", "distance_Å": 6.25, "neighbours": 2, "spins": "opposed", "J_meV": -2.13}, {"pair": "Cu–Cu", "distance_Å": 6.8, "neighbours": 2, "spins": "parallel", "J_meV": -0.21}]}, "measured": ["The measured magnetic order is antiferromagnetic, down to 5 K, by electron spin resonance, on a powder (Janson et al., arXiv:1011.5393, 2010).", "The measured Néel temperature is about 27 K, by magnetic susceptibility, on a powder (Janson et al., arXiv:1011.5393, 2010).", "The measured Weiss temperature is −61 K, from the magnetic susceptibility, on a powder (Janson et al., arXiv:1011.5393, 2010).", "A real order can be non-collinear, or repeat over a longer distance than any of the few arrangements that are calculated.", "A measured Weiss temperature is the intercept of a fit, and depends on the range that is fitted and on the crystal field as well as on the exchange.", "Measured: Curie-Weiss temperature -61 K (from the magnetic susceptibility, on a powder)."], "structure": {"cell": {"a": 7.034, "b": 8.111, "c": 9.225, "beta": 110.72}, "sites": [["Cu", "8f", 0.0244, 0.1867, 0.4915], ["P", "8f", 0.1925, 0.4887, 0.7067], ["O", "4e", 0, 0.5599, 0.25], ["O", "8f", 0.1277, 0.0009, 0.137], ["O", "8f", 0.164, 0.3509, 0.121], ["O", "8f", 0.2229, 0.3432, 0.6134]], "relaxed_in": "r²SCAN", "starting_structure": "a measured one from the Crystallography Open Database"}, "ground_state": {"method": "r²SCAN", "program": "dft", "energy_above_hull_meV_per_atom": 0, "magnetic_order": "antiferromagnetic"}, "notes_on_the_results": {"notes": ["They are fitted to E = −Σ J e·e over pairs of unit vectors, so a positive J favours parallel spins. There are 16 couplings, out to 7.0 Å, which take in those of longer bonds. Of the couplings, 9 are too small to tell from none, and taken as none. The fit misses the energies by 0.14 meV per spin, where those energies span 22 meV per spin.", "All of one atom's couplings add up to: Cu +22.3 meV. In such a sum each counts as positive where it favours this order. In the model, parallel spins lie 21 meV per spin above this order, with the structure held.", "Cooled in UppASD, the model ends in a spiral or canted state, 0.22 meV per spin below this order. That gain is 2.0% of the cooled state's energy. In that state the Cu–Cu pairs at 3.29 Å that are parallel in this order have a mean cosine of +0.24, and the Cu–Cu pairs at 6.80 Å that are parallel in this order have a mean cosine of −0.90. The gain is under twice what the fit misses its own energies by, so it doesn't show which state is really lower.", "In a classical Monte Carlo (UppASD) the cooled state orders at 52 K, against 88 K in mean field. Since that state isn't the collinear order that was calculated, neither of its temperatures is given as a value.", "The remaining notes are on the crystal's structure and ground state.", "Without a U, the gap in r²SCAN of a compound with moments on an open d shell can be several times too narrow."]}, "run_times": {"this_property": ["r²SCAN single point, 22 runs (spin-polarised): from 9 s (22 atoms, 45 k-points) to 35 s (44 atoms, 24 k-points) on 16 vCPUs (AMD EPYC), summing to 6.0 min.", "r²SCAN single point, 3 runs (22 atoms, 45 k-points, spin-polarised): 20 to 35 s each on 4 vCPUs (AMD EPYC), summing to 89 s.", "UppASD, classical Heisenberg Monte Carlo temperature scan with the model's ground state (8 spins and 44 couplings per cell, supercells of some thousands of spins): 60 s on 16 vCPUs (AMD EPYC).", "Together these used 2.0 vCPU-hours."]}}